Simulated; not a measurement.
{"formula": "VNiRhZn", "space_group": "P4mm", "property": "magnetic ground state among collinear orders", "method": {"name": "r²SCAN", "program": "dft", "known_error": "On metals of V to Ni other than oxides and halides in our tests, it told rightly whether a magnet has a net moment or is an antiferromagnet in 82 of 96, made strong magnets' net moments 14% too large on average, and gave moments to 13 of 22 that have no magnetic order. Its competing phases and elements may have used any of our builds. Put on one zero, their energies agreed within 0.13 meV per atom in nine of ten, but about one magnetic run in fifty ended in another state."}, "notes": ["The moments are spins alone, and a site's is that within a sphere whose radius is about 0.4 of its atom's shortest bond.", "The polarisation is averaged over about 0.1 eV.", "Moments that are too large can reverse the polarisation's sign, as they do in iron.", "In our tests r²SCAN made most magnetic metals' net moments too large, a few by over half. A weak moment can be several times too large, and even a large one may not be real."], "caution": "Some of these results are doubtful; see the notes after them.", "structure": {"cell": {"a": 2.929, "c": 5.95}, "sites": [["V", "1a", 0, 0, 0], ["Ni", "1b", 0.5, 0.5, 0.2452], ["Rh", "1b", 0.5, 0.5, 0.7528], ["Zn", "1a", 0, 0, 0.4782]], "relaxed_in": "r²SCAN", "starting_structure": "a calculated one from the Alexandria database"}, "values": {"magnetic_order": "ferromagnetic", "kind_of_order_is_decided_in_this_method": false, "net_moment_μB_per_formula_unit": 2.03, "magnetisation_T": 0.46, "site_moments_μB": {"V": 1.16, "Ni": 0.62, "Rh": 0.12}, "spin_polarisation_at_fermi_level_percent": 46, "list_of_orders": [{"order": "parallel spins", "energy_meV_per_magnetic_atom": 0}, {"order": "spins opposed in none of the Ni–V pairs at 2.53 Å, none of the V–V pairs at 2.93 Å, all of the Ni–V pairs at 4.94 Å and all of the V–V pairs at 5.95 Å", "energy_meV_per_magnetic_atom": 18.1}, {"order": "spins opposed in 1/4 of the Ni–V pairs at 2.53 Å, half of the V–V pairs at 2.93 Å, 1/4 of the Ni–V pairs at 4.94 Å and none of the V–V pairs at 5.95 Å", "energy_meV_per_magnetic_atom": 37}]}, "ground_state": {"method": "r²SCAN", "program": "dft", "energy_above_hull_meV_per_atom": 53}, "notes_on_the_results": {"notes": ["By their coarse meshes of k-points, the list's energies can be several meV off.", "The crystal's relaxation moved far from the starting structure.", "The magnetic order is undecided, since the lowest states are too close to rank with confidence. One of them has opposed spins and no net moment, and the values are for another.", "This is the lowest state found from 16 collinear starts. The list's distances and energies, per V or Ni atom, are from rougher runs with fewer k-points, on the structure relaxed from parallel spins. With the two compared states relaxed and with the full k-points, the best other state lies 0.6 meV per V or Ni atom higher. The list leaves out further states, from +62 up.", "The best other state, which lay at +18.1 meV per V or Ni atom in the rougher runs, has relaxed into a structure that differs from the ground state's by a strain of up to 4.9%. A start with parallel spins that is relaxed from there reaches no clearly lower form."]}}